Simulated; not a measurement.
{"formula": "AgZn3InS5", "space_group": "P1", "property": "point defect", "of": {"defect": "Sn on In's site", "site": ["In", "1a", 0.9962, 0.603, 0.803]}, "method": {"name": "r²SCAN supercell at one k-point, searched from several starting structures in PBEsol, corrected for its size, and set against HSE06's band edges", "program": "VASP 6.6.1, with our DFT code for the band edges and the permittivity, and pydefect 0.10.1 for the correction", "known_error": "Twenty donors' levels were 0.15 eV from measured ones on average, but the seven deeper than 0.1 eV were 0.4 off and the worst 1.4; formation energies were 0.5 eV off for Schottky and Frenkel pairs, nearly all in halides, and a like calculation of neutral oxygen vacancies was 0.8 eV off."}, "notes": ["Charges from +1 to −1 were calculated, in a supercell of 80 atoms whose images lie 12.2 Å apart. There, at one mean-value k-point, away from Γ, VASP relaxed twelve defect structures with PBEsol, and then, with r²SCAN, the best at each charge that the defect held. A relaxation stops, often at its first step in the second functional, once it is predicted to gain under 4 meV more in the first or 8 meV in the second, and that gain is counted. One that runs out of steps may have up to 50 meV left. The size correction (after Kumagai and Oba) uses a static permittivity of 8.7 to 9.1 by axis. Of two sites it is on the one that is lowest at a charge of +1, by 0.12 eV in PBEsol. Its other charges were started only there, and on another site its levels may differ.", "The remaining notes are on the crystal's structure and ground state.", "r²SCAN puts Cu's and Ag's filled d levels too high, so such a compound's gap is typically 0.6 to 1.1 eV too narrow, and can close."], "caution": "Some of these results are doubtful; see the notes after them.", "values": {"host_band_gap_eV": 2.41, "stable_charges": null, "transition_levels": [{"charges": "+1/0", "above_valence_band_eV": null, "below_conduction_band_eV": null}, {"charges": "0/-1", "above_valence_band_eV": null, "below_conduction_band_eV": null}], "formation_energy_with_fermi_level_at_valence_band_top_eV": {"+1": -0.79, "0": null, "-1": 2.81}, "formation_energy_with_fermi_level_in_mid_gap_eV": null, "growth_for_these_energies": {"favours_the_defect": "most", "chemical_potentials_from_elements_at_0_K_eV": {"Sn": -0.33, "In": -1.0}, "in_equilibrium_with": ["the phases into which the crystal would decompose, in its place", "elemental Ag", "solid AgInS₂ from the Materials Project", "solid AgInSnS₄ from the Materials Project"]}, "unpaired_electrons": {"+1": 0, "0": 1, "-1": 0}}, "structure": {"cell": {"a": 6.433, "b": 6.788, "c": 10.397, "alpha": 70.84, "beta": 89.95, "gamma": 89.91}, "sites": [["Ag", "1a", 0, 0, 0], ["Ag", "1a", 0.498, 0.5224, 0.6046], ["Zn", "1a", 0.0013, 0.1942, 0.5921], ["Zn", "1a", 0.4951, 0.9396, 0.7926], ["Zn", "1a", 0.4966, 0.3366, 0.0077], ["Zn", "1a", 0.496, 0.1272, 0.4069], ["Zn", "1a", 0.9893, 0.3921, 0.2111], ["Zn", "1a", 0.9945, 0.8012, 0.4052], ["In", "1a", 0.4966, 0.7371, 0.1987], ["In", "1a", 0.9962, 0.603, 0.803], ["S", "1a", 0.3585, 0.8151, 0.3969], ["S", "1a", 0.3602, 0.1768, 0.5982], ["S", "1a", 0.3605, 0.3867, 0.2072], ["S", "1a", 0.3802, 0.6019, 0.8181], ["S", "1a", 0.3932, 0.0177, 0.9891], ["S", "1a", 0.8579, 0.9498, 0.785], ["S", "1a", 0.8591, 0.3456, 0.0143], ["S", "1a", 0.8622, 0.1266, 0.4004], ["S", "1a", 0.8807, 0.7168, 0.2165], ["S", "1a", 0.8926, 0.5239, 0.596]], "relaxed_in": "r²SCAN", "starting_structure": "a calculated one from the Materials Project"}, "ground_state": {"method": "r²SCAN", "program": "our DFT code", "energy_above_hull_meV_per_atom": 15, "magnetic_order": "none"}, "notes_on_the_results": {"notes": ["Aligned by the mean electrostatic potential, HSE06's valence-band top lies 0.48 eV below r²SCAN's, and its conduction-band bottom 0.19 eV above r²SCAN's, whose gap is 1.74 eV with the supercell's settings. Unless it is said below, a deep level stays put while those edges move, so its depth changes by that edge's shift.", "The charges' crossing (+1/−1) lies 1.80 eV above the valence-band top.", "At a charge of +1, it has 4 S at 2.42 Å, where In had 4 S at 2.47 Å. At a charge of −1, it has 4 S at 2.62 to 3.07 Å, where In had 4 S at 2.47 Å, and lies 0.3 Å off the site, and one S atom has moved 0.9 Å away from the defect's site. At a charge of 0 the defect has the localised electron. 29% of its orbital is on one Sn, with 54% in all on four S nearby. The Sn's 4 bonds to S, of 2.42 Å, lengthen by 0.15 Å.", "These energies put the crystal 15 meV per atom above its competing phases of other formulas, which is within the functional's error, so it is taken as level with them, which narrows the chemical potentials' range or fixes them.", "The following capture's numbers are only for information, and aren't settled, since the energy of one of its two charges isn't. At a charge of 0 the defect can capture a hole from the valence-band top, which frees 1.55 eV. The atoms then move, by 2.6 amu^½ Å in mass-weighted distance, and give 0.59 eV to phonons, so the emission peaks at 0.97 eV. Of that relaxation, 0.09 eV is the correction for the cell's size, mostly for the ions' polarisation beyond it. The motion and its forces are only those within the cell. By the forces that set off that motion, the phonons' mean energy is 32 meV, and so the Huang–Rhys factor is 19. That makes the band 0.32 eV wide at half its height in the cold, and 0.43 eV at 300 K. The two states' parabolas cross 0.40 eV up, which is the classical barrier to capture without light. Any error in HSE06's gap passes into these energies.", "At a charge of 0 the electron is loosely trapped. In our tests such ones came out up to 1.1 eV deeper than in HSE06, so that charge's energy and levels aren't settled. That charge may be the lowest in mid-gap, so the energy there isn't settled.", "These numbers aren't settled, and are only for information. The charges that came out stable are +1, 0 and −1. With the Fermi level at the valence-band top, the formation energy came out at 0.76 eV at a charge of 0. A localised carrier's energy is from an orbital of the distorted cell without it, and moves with its band edge from r²SCAN to HSE06. Counted from the valence-band top, the runs put the level (+1/0) at 1.55 eV and the level (0/−1) at 2.04 eV. In mid-gap the formation energy came out at 0.41 eV.", "With the Fermi level less than 0.79 eV above the valence-band top its energy is below zero, so it would form until it had pushed the Fermi level back.", "Only the nearest neighbours are listed, so longer bonds may be left out. HSE06 often makes so wide a gap too narrow, by a few tenths of an eV or, in the widest, by over 2 eV, so levels may lie further from one edge or both than is given, and one just inside the true gap may be missed. The edges' error also passes into the formation energies of charged states, and of those with a shallow or localised carrier."]}, "run_times": {"this_property": ["Our DFT code, r²SCAN single point (20 atoms, 24 k-points): 15 s on 4 vCPUs (AMD EPYC).", "Our DFT code, HSE06 single point (20 atoms, 24 k-points): 79 s on 32 vCPUs (AMD EPYC).", "Our DFT code, r²SCAN single point with band energies (20 atoms, 54 k-points, bands at 4 k-points): 31 s on 4 vCPUs (AMD EPYC).", "Our DFT code, r²SCAN DFPT Γ-point phonons, permittivity and Born charges with their ground state (20 atoms, 36 k-points, further k-points of its own for the field's response): 11 s on one H100 GPU.", "pydefect, finite-size charge corrections, 16 runs: 2 to 3 s each on 4 vCPUs (AMD EPYC), summing to 33 s.", "Its runs, timed or not, include those on the perfect crystal, and any on an element, but not those behind its hull of competing phases."]}}